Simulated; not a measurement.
{"formula": "YSi2", "space_group": "P6/mmm", "property": "an error bar on a formation energy", "method": {"name": "BEEF-vdW's ensemble, starting from the crystal as relaxed in r²SCAN", "program": "VASP 6.6.1", "settings": {"compare": "elements"}, "run_in": "BEEF-vdW", "as_run": ["Energies in BEEF-vdW, by VASP. Each spread is one standard deviation over its ensemble of functionals, with the structures and densities held.", "The crystal was relaxed again in BEEF-vdW, and its volume fell by 0.4%."], "by_quantity": ["formation energy: BEEF-vdW, with its ensemble's spread"], "in_general": "The crystal, its elements and competing phases are relaxed in BEEF-vdW, which has an ensemble of variants (Wellendorff et al., 2012). All variants are GGAs with the same dispersion, so their spread misses shared errors. Of our 124 nonmagnetic compounds, 65% had a measured enthalpy within one spread. BEEF-vdW's formation enthalpies averaged 0.18 eV per atom too shallow for insulators, 0.12 for carbides, nitrides and borides, and about right for intermetallics. VASP gives the energies, their parts, forces and stresses, and ASE makes the ensemble's members from the parts. Our own scripts step the structures to their minima, take differences between phases, and work out the members' spread and shares.", "caveats": ["The real crystal lacks some of its Si. This is the ideal structure, with none missing."]}, "notes": ["Energies in BEEF-vdW, by VASP. Each spread is one standard deviation over its ensemble of functionals, with the structures and densities held.", "It wasn't set against any competing phase."], "values": {"formation_energy_in_BEEF-vdW_in_eV_per_atom": -0.5, "spread_of_the_formation_energy_over_BEEF-vdW's_ensemble_in_eV_per_atom": 0.161}, "structure": {"cell": {"a": 4.066, "c": 4.002}, "sites": [["Y", "1a", 0, 0, 0], ["Si", "2d", "1/3", "2/3", 0.5]], "relaxed_in": "r²SCAN", "starting_structure": "a calculated one from the Materials Project"}, "notes_on_the_results": {"notes": ["The crystal was relaxed again in BEEF-vdW, and its volume fell by 0.4%.", "Formation energy: −0.500 eV per atom, with a spread of 0.161, from hcp Y (space group P6_3/mmc) and Si (space group Fd-3m)."], "on_the_method": {"uncertainty_of_the_calculation": {"formation energy": "0.16 eV per atom"}}}, "run_times": {"this_calculation": ["VASP, BEEF-vdW single point (3 atoms, 5×5×5 k-mesh, light settings): 12 s on 16 vCPUs (Intel Xeon).", "The learned potential PET-OMat, finite-difference Hessian to precondition DFT's relaxation, 2 runs (3 atoms): 7 to 9 s each on 4 vCPUs.", "VASP, BEEF-vdW relaxation, 2 runs (3 atoms): 36 s (8×8×8 k-mesh, 3 steps) and 96 s (2,366 k-points, 4 steps) on 16 vCPUs (AMD EPYC).", "VASP, BEEF-vdW single point with its error ensemble, 3 runs: from 25 s (2 atoms, 8×8×8 k-mesh) to 35 s (2 atoms, 2,250 k-points) on 16 vCPUs, summing to 91 s.", "Together these used 64 vCPU-minutes."]}}